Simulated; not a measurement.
{"formula": "C2H5N5", "space_group": "P2_1/c", "property": "effective masses", "method": {"name": "r²SCAN+rVV10 without spin–orbit coupling or phonons, as the bare bands' conductivity masses, averaged over each edge's carriers at 300 K", "program": "The DFT code and BoltzTraP2 26.3.1"}, "notes": ["A carrier's mass is the harmonic mean over directions.", "The distance to the next band is the least at one k-point, among the states within 0.1 eV of the edge.", "Coordinates of k are in the reciprocal axes of the conventional cell.", "The remaining notes are on the crystal's structure and ground state.", "In a crystal of molecules, the gap in r²SCAN+rVV10 was typically 35 to 45% narrower than by G₀W₀ in our tests."], "caution": "Some of these results are doubtful; see the notes after them.", "values": {"electron_mass_mₑ": 1.9, "electron_masses_by_direction_mₑ": {"at 4° from a": 1.3, "along b": 2.4, "at 4° from the normal to the ab plane": 2.7}, "electron_density_of_states_mass_mₑ": 1.9, "effective_density_of_conduction_states_at_300_K_per_cm3": 6.7e+19, "conduction_bottom_at": "zone-boundary point k = (0.5, 0, 0)", "distance_to_the_next_conduction_band_eV": 0.03, "hole_mass_mₑ": 7.6, "hole_masses_by_direction_mₑ": {"along b": 3.6, "at 3° from a": 14, "at 3° from the normal to the ab plane": 24}, "hole_density_of_states_mass_mₑ": 13, "effective_density_of_valence_states_at_300_K_per_cm3": 1.2e+21, "valence_top_at": "zone-boundary point k = (0, 0.5, 0)", "distance_to_the_next_valence_band_eV": 0.0}, "structure": {"cell": {"a": 6.045, "b": 5.911, "c": 12.276, "beta": 114.71}, "sites": [["C", "4e", 0.1336, 0.1877, 0.1535], ["C", "4e", 0.1607, 0.0604, 0.9047], ["H", "4e", 0.1509, 0.5323, 0.1632], ["H", "4e", 0.2507, 0.5659, 0.0079], ["H", "4e", 0.2877, 0.5722, 0.8804], ["H", "4e", 0.3418, 0.1325, 0.9456], ["H", "4e", 0.4282, 0.1046, 0.7212], ["N", "4e", 0.042, 0.6709, 0.6499], ["N", "4e", 0.1142, 0.6648, 0.4051], ["N", "4e", 0.2325, 0.5143, 0.6885], ["N", "4e", 0.2471, 0.1123, 0.6637], ["N", "4e", 0.2905, 0.6666, 0.9507]], "relaxed_in": "r²SCAN+rVV10", "starting_structure": "a measured one from the Crystallography Open Database"}, "ground_state": {"method": "r²SCAN+rVV10", "program": "dft", "energy_above_hull_meV_per_atom": 218, "magnetic_order": "none"}, "notes_on_the_results": {"notes": ["Two bands meet at the valence top, to within 5 meV.", "The remaining notes are on the crystal's structure and ground state.", "Another structure of this formula, a measured one (COD 2017503) in space group P3_1, made of separate C₂H₅N₅ molecules whose atoms are bonded differently, lies 12 meV per atom below the crystal."], "on_the_method": {"known_error": "We have no test on crystals of molecules or on bands as narrow as its holes', whose masses depend strongly on the functional, and whose real carriers often hop as small polarons."}}, "run_times": {"this_property": ["r²SCAN+rVV10 single point with band energies, 7 runs (48 atoms, 24 k-points): from 7 s (bands at 1 k-point) to 70 s (bands at 226 k-points) on 16 vCPUs (Intel Xeon), summing to 3.5 min.", "BoltzTraP2, band interpolation and Boltzmann transport (48 atoms, 6 bands, 524 irreducible k-points): 16 s on 4 vCPUs (AMD EPYC).", "Together these used 57 vCPU-minutes."]}}